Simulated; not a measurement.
{"formula": "BaCaSn2O6", "space_group": "Pmc2_1", "property": "electric field gradients and quadrupole couplings", "method": {"name": "r²SCAN", "program": "dft", "known_error": "In our tests on 74 crystals, 83 quadrupole couplings of various elements lay typically 10% from the measured ones, and within 25% four times in five, though small ones can be far off."}, "notes": ["The gradients are for atoms at rest. Vzz is the tensor's principal value of largest size. A coupling is the size of eQVzz/h, for the isotope's tabulated quadrupole moment Q (Stone, IAEA, INDC(NDS)-0833, 2021). A site's number counts its element's sites in the structure's order.", "Spin–orbit coupling is left out, which can move the gradients at and beside Sn. In our tests it moved some heavy elements' by next to nothing, and Bi's in Bi₂Se₃ by over half.", "The remaining notes are on the crystal's structure and ground state.", "The gap of an oxide of Zn, Cd, In or tetravalent Sn in r²SCAN is often half the real one."], "caution": "Some of these results are doubtful; see the notes after them.", "values": {"sites": {"Ba": {"Vzz_1e21_V_per_m2": -7.93, "asymmetry": 0.96, "isotope": "137Ba", "quadrupole_coupling_size_MHz": 45.3, "highest_NQR_line_MHz": 25.9}, "Ca": {"Vzz_1e21_V_per_m2": -1.88, "asymmetry": 0.01, "isotope": "43Ca", "quadrupole_coupling_size_MHz": 1.85, "highest_NQR_line_MHz": 0.397}, "Sn": {"Vzz_1e21_V_per_m2": 1.16, "asymmetry": 0.32}, "O1": {"Vzz_1e21_V_per_m2": 11.0, "asymmetry": 0.06, "Vzz_axis": "along a (towards a neighbouring Sn)", "isotope": "17O", "quadrupole_coupling_size_MHz": 6.8, "highest_NQR_line_MHz": 2.04}, "O2": {"Vzz_1e21_V_per_m2": 8.15, "asymmetry": 0.23, "Vzz_axis": "along a", "isotope": "17O", "quadrupole_coupling_size_MHz": 5.04, "highest_NQR_line_MHz": 1.5}, "O3": {"Vzz_1e21_V_per_m2": 9.96, "asymmetry": 0.23, "Vzz_axis": "towards a neighbouring Sn", "isotope": "17O", "quadrupole_coupling_size_MHz": 6.16, "highest_NQR_line_MHz": 1.83}, "O4": {"Vzz_1e21_V_per_m2": 9.28, "asymmetry": 0.21, "Vzz_axis": "towards a neighbouring Sn", "isotope": "17O", "quadrupole_coupling_size_MHz": 5.74, "highest_NQR_line_MHz": 1.71}}}, "structure": {"cell": {"a": 8.132, "b": 5.713, "c": 5.755}, "sites": [["Ba", "2a", 0, 0.2432, 0], ["Ca", "2b", 0.5, 0.2493, 0.0622], ["Sn", "4c", 0.2585, 0.2491, 0.5194], ["O", "2a", 0, 0.2939, 0.5185], ["O", "2b", 0.5, 0.1643, 0.4864], ["O", "4c", 0.2314, 0.0352, 0.2329], ["O", "4c", 0.2998, 0.4661, 0.8014]], "relaxed_in": "r²SCAN", "starting_structure": "a calculated one from the Open Quantum Materials Database"}, "ground_state": {"method": "r²SCAN", "program": "dft", "energy_above_hull_meV_per_atom": 47, "magnetic_order": "none"}, "notes_on_the_results": {"notes": ["By Löwdin's projections, O1's p orbital along the axis of Vzz holds 1.51 electrons, and the two across it 1.77 each on average; O3's p orbital along the axis of Vzz holds 1.53 electrons, and the two across it 1.78 each on average; O4's p orbital along the axis of Vzz holds 1.53 electrons, and the two across it 1.78 each on average. These counts move charge from anions to cations, so they compare only between sites with like neighbours, and to about 0.03 electron. In our tests such counts followed large changes of a gradient, but not always those of about 10%.", "Where the asymmetry is near 1, Vzz's sign and axis say little."]}, "run_times": {"this_property": ["r²SCAN single point with electric field gradients (20 atoms, 150 k-points): 36 s on 4 vCPUs (AMD EPYC).", "r²SCAN single point (20 atoms, 150 k-points): 51 s on 4 vCPUs (AMD EPYC).", "Together these used 5.8 vCPU-minutes."]}}